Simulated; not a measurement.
{"formula": "Zr2CoRh", "space_group": "Pmc2_1", "property": "plasma frequency and Fermi velocity", "method": {"name": "r²SCAN", "program": "The DFT code and BoltzTraP2 26.3.1", "known_error": "In our tests on 28 metals, its plasma frequencies missed the measured ones by 13% in the median and were mostly too high, most of all in the magnets Fe and FeSn, at 1.7 and 2.6 times the measured."}, "notes": ["BoltzTraP2 interpolated the bands from 896 irreducible k-points. The sums over the Fermi surface are at 300 K, without spin–orbit coupling. The plasma frequency is Drude's, unscreened. All electrons are taken to have one mean free path λ, which isn't calculated. Correlations that make electrons heavier are left out.", "These are the figures of the magnetic order that is given, and can change much with that order.", "The remaining notes are on the crystal's structure and ground state.", "r²SCAN puts the magnetic metals Cr, Fe and Co too low in energy beside many of their compounds, so one that has been made can seem unstable, most of all where that element is among its competing phases.", "r²SCAN can give a metal moments that are too large, or that the real one lacks, and can choose the wrong order."], "values": {"plasma_frequency_eV": 2.15, "rms_fermi_velocity_1e5_m_per_s": 2.64, "resistivity_times_mean_free_path_1e-16_ohm_m2": 30.6, "lowest_plasma_frequency_eV": 2.03, "highest_plasma_frequency_eV": 2.34, "resistivity_times_mean_free_path_along_best_axis_1e-16_ohm_m2": 27.1, "resistivity_times_mean_free_path_along_worst_axis_1e-16_ohm_m2": 35.4}, "structure": {"cell": {"a": 4.356, "b": 5.187, "c": 6.098}, "sites": [["Zr", "2a", 0, 0.1224, 0], ["Zr", "2b", 0.5, 0.3982, 0.353], ["Co", "2a", 0, 0.4175, 0.6285], ["Rh", "2b", 0.5, 0.0883, 0.7188]], "relaxed_in": "r²SCAN", "starting_structure": "a calculated one from the Open Quantum Materials Database"}, "ground_state": {"method": "r²SCAN", "program": "dft", "energy_above_hull_meV_per_atom": 75, "magnetic_order": "antiferromagnetic"}, "notes_on_the_results": {"notes": ["The plasma frequency is 2.34 eV along c, 2.06 along b and 2.03 along a, with a root mean square of 2.15. On their own k-mesh, these sums have 0.44 states per eV and atom at the Fermi level.", "The resistivity times λ is 27.1 × 10⁻¹⁶ Ω m² along c, 30.2 along b and 35.4 along a, with a harmonic mean of 30.6."]}, "run_times": {"this_property": ["r²SCAN single point with band energies, 9 runs (16 atoms, 336 k-points, spin-polarised): from 65 s (bands at 58 k-points) to 3.4 min (bands at 320 k-points) on 16 vCPUs, summing to 20 min.", "BoltzTraP2, band interpolation and Boltzmann transport, 4 runs (16 atoms): from 4 s (16 bands, 58 irreducible k-points) to 10 s (20 bands, 896 irreducible k-points) on 4 vCPUs (AMD EPYC), summing to 24 s.", "Together these used 5.3 vCPU-hours."]}}